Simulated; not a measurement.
{"formula": "BaSi4O9", "space_group": "P321", "property": "band gap", "method": {"name": "HSE06, without phonons or spin–orbit coupling, but for the values that name the coupling", "program": "dft"}, "notes": ["The remaining notes are on the crystal's structure and ground state.", "The measured crystal that matches it was made under high pressure, and may be only metastable at normal pressure.", "A real form can lie above another if it is made at high pressure or temperature. DFT can also misrank two forms, as r²SCAN puts rutile above anatase, and hcp Co above bcc."], "values": {"band_gap_eV": 6.45, "gap_type": "direct", "valence_top_at": "Γ", "conduction_bottom_at": "Γ", "least_direct_gap_eV": 6.45, "band_gap_with_spin_orbit_eV": 6.45}, "structure": {"cell": {"a": 11.266, "c": 4.487}, "sites": [["Ba", "3e", 0.3343, 0, 0], ["Si", "1a", 0, 0, 0], ["Si", "2d", "1/3", "2/3", 0.9032], ["Si", "3f", 0.8188, 0, 0.5], ["Si", "6g", 0.1477, 0.6649, 0.4125], ["O", "3f", 0.5289, 0, 0.5], ["O", "6g", 0.0713, 0.1491, 0.7657], ["O", "6g", 0.1114, 0.7863, 0.33], ["O", "6g", 0.186, 0.6018, 0.1308], ["O", "6g", 0.2586, 0.7406, 0.6759]], "relaxed_in": "r²SCAN", "starting_structure": "a measured one from the Crystallography Open Database"}, "ground_state": {"method": "r²SCAN", "program": "dft", "energy_above_hull_meV_per_atom": 30, "band_gap_eV": 5.32, "magnetic_order": "none"}, "notes_on_the_results": {"notes": ["Spin–orbit coupling doesn't change the gap in r²SCAN on this structure, and so is taken not to change HSE06's.", "The remaining notes are on the crystal's structure and ground state.", "The crystal's relaxation began in space group P3 with 42 atoms in the primitive cell, and ended within 0.03 Å of the higher symmetry of space group P321.", "Another structure of this formula, one from the Materials Project in space group P-6c2, lies 21 meV per atom below the crystal."], "on_the_method": {"known_error": "In our tests on 19 crystals other than halides to which it gave over 6 eV, HSE06 missed the measured gap, mostly an edge of absorption, by 0.65 eV on average, and was usually too narrow."}}, "run_times": {"this_property": ["HSE06 single point with band energies (42 atoms, 20 k-points, bands at 1 k-point): 2.4 min on 16 vCPUs (AMD EPYC).", "r²SCAN+SOC single point with band energies (42 atoms, 20 k-points, with a search for the band edges): 10 min on 16 vCPUs (AMD EPYC).", "Together these used 3.3 vCPU-hours.", "Of these, the runs added for a study of the band edges with spin–orbit coupling used 2.7 vCPU-hours."]}}